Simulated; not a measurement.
{"formula": "Ca(SH)2", "space_group": "P-3m1", "property": "refractive index and optical absorption", "method": {"name": "r²SCAN+rVV10 by independent particles, moved to HSE06's gap, without excitons, local fields, phonons or spin–orbit coupling", "program": "dft", "known_error": "In our tests on 54 crystals with direct gaps over 1.2 eV, it missed the refractive index measured below the gap by 3% on average, while Abbe numbers were about a quarter too high, and absorption near the edge was often only half the measured."}, "notes": ["Local fields would lower the index and the absorption most for light polarised perpendicular to its layers. In our tests on four layered semiconductors, that index less the one within the layers was 0.2 to 0.6 too high, so a large birefringence may be half the real one, and a small one many times too small or of the wrong sign.", "Coordinates of k are in the reciprocal axes of the conventional cell.", "The remaining notes are on the crystal's structure and ground state.", "The gap in r²SCAN+rVV10 is typically 20 to 30% too narrow, by our tests."], "structure": {"cell": {"a": 4.339, "c": 5.82}, "sites": [["Ca", "1a", 0, 0, 0], ["H", "2d", "1/3", "2/3", 0.4609], ["S", "2d", "1/3", "2/3", 0.2301]], "relaxed_in": "r²SCAN+rVV10", "starting_structure": "a calculated one, made by putting other elements into a structure from the Materials Project or the Crystallography Open Database and relaxing it with the learned potential PET-OMat"}, "values": {"refractive_index_at_long_wavelengths": 1.86, "electronic_permittivity": 3.44, "refractive_index_at_589_nm": 1.9, "refractive_index_at_589_nm_by_polarisation": {"across c": 1.9, "along c": 1.89}, "birefringence_at_long_wavelengths": 0.001, "birefringence_at_589_nm": 0.01, "abbe_number": 27, "onset_of_direct_absorption_at_1_per_μm_eV": 5.08, "onset_above_band_gap_eV": 0.54, "onset_of_direct_absorption_at_10_per_μm_eV": 5.32, "direct_absorption_at_589_nm_per_μm": 0, "efficiency_of_an_ideal_solar_cell_0.5_μm_thick_by_direct_absorption_percent": 0.0}, "ground_state": {"method": "r²SCAN+rVV10", "program": "dft", "energy_above_hull_meV_per_atom": 51, "magnetic_order": "none"}, "notes_on_the_results": {"notes": ["Every transition is moved up by 0.77 eV, which makes the least direct gap 5.00 eV, as in HSE06. The band gap in HSE06 is 4.54 eV, and without phonons nothing is absorbed between the two.", "The transition across r²SCAN+rVV10's least direct gap, at a point near k = (0, 0.02, 0.14), is weak: its Kane energy 2|p|²/m is 0.04 eV, as a mean over polarisations (0.05 across c and 0.00 along c). The first transition at that point whose mean Kane energy is 1 eV or more lies 0.55 eV higher.", "Some polarisation reaches 1 per μm at 5.06 eV, and at 5.32 eV all of them do, a spread of 0.25 eV. By axis, it is first reached at 5.06 eV across c and 5.32 eV along c.", "Up to 12 eV, the mean ε₂, smoothed by 0.1 eV, has 5 peaks, of which the lowest in energy and the most prominent are 5.1 at 6.4 eV, 4.4 at 8.0 eV, 4.4 at 9.4 eV and 4.3 at 10.8 eV.", "The onsets share the error of HSE06's gap. In our tests on crystals other than halides to which it gave 4 to 6 eV, HSE06 missed 14 measured band gaps by 0.4 eV on average, nearly always too narrow, and 28 edges of absorption by as much, either way."]}, "run_times": {"this_property": ["HSE06 single point with band energies (5 atoms, 72 k-points, bands at 3 k-points): 11 s on 16 vCPUs (Intel Xeon).", "r²SCAN+rVV10 single point with independent-particle optics (5 atoms, 240 k-points, 37 bands, k·p interpolation between the k-points): 24 s on 4 vCPUs (Intel Xeon).", "r²SCAN+rVV10 single point with independent-particle optics (5 atoms, 240 k-points, 1 k-point for the optics, 16 empty bands): 9 s on 4 vCPUs (Intel Xeon).", "Together these used 5.1 vCPU-minutes."]}}